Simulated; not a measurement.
{"formula": "Sc3Ni11Ge4", "space_group": "P6_3/mmc", "property": "Bader charges", "method": {"name": "r²SCAN, with Bader's analysis of the density", "program": "our DFT code", "known_error": "In our tests on over 100 crystals, our DFT code's and VASP's mean charges of an element differed by 0.01 e in the median, and by about 0.3 e at most, in perchlorates, where our DFT code's match a calculation with all the electrons."}, "notes": ["Sites are numbered by element in the order of the structure's list, and are given only where an element's atoms differ by 0.05 e or more.", "A Bader charge is not an oxidation state: in a salt it's usually smaller, and in an alloy it also counts how the atoms share the space.", "Our own script averages the atoms' charges, and gives any maximum of the density on a bond between two like atoms of a non-metal or metalloid to those atoms.", "Electrons between the atoms, as in an electride, count as an atom's unless the density has a maximum there."], "caution": "The crystal's structure or ground state is in some doubt; see the notes after the results.", "structure": {"cell": {"a": 8.019, "c": 8.362}, "sites": [["Sc", "6h", 0.1965, 0.393, 0.25], ["Ni", "4f", "1/3", "2/3", 0.0027], ["Ni", "6h", 0.5639, 0.1278, 0.25], ["Ni", "12k", 0.1543, 0.3086, 0.5944], ["Ge", "2b", 0, 0, 0.25], ["Ge", "6g", 0.5, 0, 0]], "relaxed_in": "r²SCAN", "starting_structure": "a calculated one from the Materials Project"}, "values": {"mean_charges_e": {"Sc": 1.58, "Ni": -0.35, "Ge": -0.24}, "charges_of_unlike_sites_e": {"Ni1": -0.57, "Ni2": -0.35, "Ni3": -0.27, "Ge1": -0.42, "Ge2": -0.17}, "mean_basin_volumes_Å3": {"Sc": 10.3, "Ni": 12.9, "Ge": 15.0}}, "ground_state": {"method": "r²SCAN", "program": "our DFT code", "energy_above_hull_meV_per_atom": 55, "magnetic_order": "none"}, "notes_on_the_results": {"notes": ["The remaining notes are on the crystal's structure and ground state.", "Another structure of this formula, one from the Materials Project in space group P6_3/mmc too but with its atoms arranged differently, lies 44 meV per atom below the crystal."]}, "run_times": {"this_property": ["Our DFT code, r²SCAN single point with Bader charges (36 atoms, 6×6×6 k-mesh): 66 s on 16 vCPUs (AMD EPYC)."]}}